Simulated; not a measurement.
{"formula": "LiZn(CO3)(OH)", "space_group": "Pmn2_1", "property": "point defect", "of": {"defect": "interstitial H"}, "method": {"name": "r²SCAN supercell at one k-point, searched from several starting structures in PBEsol, corrected for its size, and set against HSE06's band edges", "program": "VASP 6.6.1, with our DFT code for the band edges and the permittivity, and pydefect 0.10.1 for the correction", "known_error": "Hydrogen's levels were 0.07 eV from measured ones on average in eight semiconductors, though in wide gaps it came out deep where a shallow state is also seen; formation energies were 0.5 eV off for Schottky and Frenkel pairs, nearly all in halides, and a like calculation of neutral oxygen vacancies was 0.8 eV off."}, "notes": ["Charges from +1 to −1 were calculated, in a supercell of 96 atoms whose images lie 10.6 Å apart. There, at one mean-value k-point, away from Γ, VASP relaxed eleven defect structures with PBEsol, and then, with r²SCAN, the best at each charge that the defect held. A relaxation stops, often at its first step in the second functional, once it is predicted to gain under 4 meV more in the first or 8 meV in the second, and that gain is counted. One that runs out of steps may have up to 50 meV left. The size correction (after Kumagai and Oba) uses a static permittivity of 4.6 to 7.7 by axis.", "Only its likeliest places were calculated, so a lower one may have been missed. Only the nearest neighbours are listed, so longer bonds may be left out. HSE06 often makes so wide a gap too narrow, by a few tenths of an eV or, in the widest, by over 2 eV, so levels may lie further from one edge or both than is given, and one just inside the true gap may be missed. The edges' error also passes into the formation energies of charged states, and of those with a shallow or localised carrier.", "The remaining notes are on the crystal's structure and ground state.", "The gap in r²SCAN is typically 20 to 30% too narrow, by our tests."], "structure": {"cell": {"a": 3.305, "b": 5.292, "c": 9.531}, "sites": [["Li", "2a", 0, 0.1668, 0], ["Zn", "2a", 0, 0.4295, 0.338], ["H", "2a", 0, 0.6283, 0.029], ["C", "2a", 0, 0.9413, 0.2715], ["O", "2a", 0, 0.1485, 0.1996], ["O", "2a", 0, 0.5258, 0.9436], ["O", "2a", 0, 0.728, 0.2079], ["O", "2a", 0, 0.9549, 0.4061]], "relaxed_in": "r²SCAN", "starting_structure": "a calculated one from the Open Quantum Materials Database"}, "values": {"host_band_gap_eV": 5.92, "stable_charges": [1, -1], "transition_levels": [{"charges": "+1/-1", "above_valence_band_eV": 3.71, "below_conduction_band_eV": 2.22}], "formation_energy_with_fermi_level_at_valence_band_top_eV": {"+1": -1.56, "-1": 5.85}, "formation_energy_with_fermi_level_in_mid_gap_eV": 1.4, "growth_for_these_energies": {"favours_the_defect": "most", "chemical_potentials_from_elements_at_0_K_eV": {"H": -0.71}, "in_equilibrium_with": ["H₂ gas at 1000 K and 1 bar"]}, "opposite_growth": {"chemical_potentials_from_elements_at_0_K_eV": {"H": -1.07}, "in_equilibrium_with": ["O₂ gas at 1000 K and 1 bar", "solid Li₂CO₃ from the Materials Project", "solid ZnCO₃ from the Materials Project", "solid ZnO from the Materials Project"], "adds_to_formation_energy_eV": 0.36}}, "ground_state": {"method": "r²SCAN", "program": "our DFT code", "energy_above_hull_meV_per_atom": 0, "magnetic_order": "none"}, "notes_on_the_results": {"notes": ["Aligned by the mean electrostatic potential, HSE06's valence-band top lies 0.94 eV below r²SCAN's, and its conduction-band bottom 0.46 eV above r²SCAN's, whose gap is 4.52 eV with the supercell's settings. Unless it is said below, a deep level stays put while those edges move, so its depth changes by that edge's shift.", "The level (+1/−1) takes more than one electron at once (negative U), and there the charge 0 lies 1.41 eV higher.", "At a charge of +1, it has 1 O at 1.00 Å, and one Li atom has moved 1.1 Å away from it. At a charge of −1, it has 1 C at 1.11 Å.", "With the Fermi level at the valence-band top, the formation energy is 3.56 eV at a charge of 0. By these runs that charge is never stable.", "H₂ and O₂ are taken as no richer than at 1000 K and 1 bar, and all else is at 0 K. Steam and hydrogen's other gaseous compounds are counted only as solids at 0 K, so in a crystal that hydrogen reduces easily the true formation energy is higher. With the Fermi level less than 1.56 eV above the valence-band top, or less than 0.07 eV below the conduction-band bottom, its energy is below zero, so it would form until it had pushed the Fermi level back."]}, "run_times": {"this_property": ["Our DFT code, r²SCAN single point (16 atoms, 60 k-points): 9 s on 4 vCPUs (Intel Xeon).", "Our DFT code, HSE06 single point with band energies (16 atoms, 30 k-points, bands at 3 k-points): 36 s on 16 vCPUs (AMD EPYC).", "Our DFT code, r²SCAN single point with band energies (16 atoms, 150 k-points, bands at 4 k-points): 14 s on 4 vCPUs (Intel Xeon).", "Our DFT code, r²SCAN DFPT Γ-point phonons, permittivity and Born charges with their ground state (16 atoms, 60 k-points, further k-points of its own for the field's response): 35 s on 16 vCPUs (AMD EPYC).", "pydefect, finite-size charge corrections, 11 runs: 2 to 4 s each on 4 vCPUs, summing to 32 s.", "Its runs, timed or not, include those on the perfect crystal, and any on an element, but not those behind its hull of competing phases."]}}